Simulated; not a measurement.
{"formula": "CuScOSe", "space_group": "P4/nmm", "property": "elastic stiffness", "method": {"name": "r²SCAN, from the stresses under strains of about 1% with the atoms relaxed, at 0 K", "program": "dft", "known_error": "In our tests of r²SCAN on semiconductors and insulators without moments, the bulk modulus was typically 6% from the measured one (167 crystals), and the shear modulus 4%, mostly too high (57)."}, "notes": ["The constants are the independent ones, in Voigt's notation, with x along a and y in the plane of a and b.", "The first three moduli are a polycrystal's, as Hill's means of Reuss's and Voigt's bounds, and they give the sound speeds and the Debye temperature. The hydrostatic bulk modulus is a single crystal's, in the limit of zero pressure. The minimum conductivity is Cahill's estimate of what vibrations alone would carry in the same solid fully disordered, at high temperature, and isn't the crystal's.", "An elastically stable crystal can still have unstable vibrations.", "The remaining notes are on the crystal's structure and ground state.", "r²SCAN puts Cu's and Ag's filled d levels too high, so such a compound's gap is typically 0.6 to 1.1 eV too narrow, and can close."], "caution": "Some of these results are doubtful; see the notes after them.", "values": {"bulk_modulus_GPa": 101, "shear_modulus_GPa": 36.6, "young_modulus_GPa": 97.8, "poisson_ratio": 0.34, "elastically_stable": true, "elastic_constants_GPa": {"C11": 203, "C12": 64.2, "C13": 59.5, "C33": 145, "C44": 17.3, "C66": 58.1}, "density_g_per_cm3": 5.73, "hydrostatic_bulk_modulus_GPa": 99.2, "bulk_modulus_bounds_GPa": [99.2, 102], "shear_modulus_bounds_GPa": [30.0, 43.1], "universal_anisotropy_index": 2.2, "bulk_over_shear_modulus": 2.75, "young_moduli_along_x_y_z_GPa": [170, 170, 119], "linear_compressibilities_along_x_y_z_per_TPa": [2.7, 2.7, 4.68], "longitudinal_sound_speed_km_per_s": 5.11, "transverse_sound_speed_km_per_s": 2.53, "mean_sound_speed_km_per_s": 2.84, "debye_temperature_K": 344, "minimum_lattice_thermal_conductivity_W_per_m_K": 0.94}, "structure": {"origin_choice": 2, "cell": {"a": 3.68, "c": 8.712}, "sites": [["Cu", "2a", 0.75, 0.25, 0], ["Sc", "2c", 0.25, 0.25, 0.3852], ["O", "2b", 0.75, 0.25, 0.5], ["Se", "2c", 0.25, 0.25, 0.8054]], "relaxed_in": "r²SCAN", "starting_structure": "a calculated one from the Open Quantum Materials Database"}, "ground_state": {"method": "r²SCAN", "program": "dft", "energy_above_hull_meV_per_atom": 61, "magnetic_order": "none"}, "notes_on_the_results": {"notes": ["The crystal is so anisotropic that its polycrystal's shear modulus, and what follows from that, is only a rough guide."]}, "run_times": {"this_property": ["r²SCAN relaxation in a fixed cell for the elastic constants, 5 runs (8 atoms, 144 k-points): from 10 s (2 steps) to 26 s (4 steps) on 4 vCPUs (AMD EPYC), summing to 98 s."]}}